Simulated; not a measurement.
{"formula": "MnSiO3", "space_group": "P-1", "property": "surface energy and band edges", "of": {"face": "(0 1 -1)", "termination": "O (out of MnSiO4), with Mn at 0.34 Å, O at 0.54 Å, MnSiO3 (out of MnSiO4) at 1.15 Å, O at 1.38 Å, MnSi at 1.74 Å, MnO2 at 1.93 Å, 2 O at 2.08 Å, MnSi2O2 at 2.45 Å, O at 2.70 Å, MnO3 at 2.87 Å and MnSi2 at 3.09 Å beneath it as cut"}, "method": {"name": "r²SCAN+U (U = 1.7 eV on Mn) on a slab, with HSE06 for the band edges that are marked so", "program": "dft", "known_error": "Magnets with a gap are untested, and on ten faces of other crystals ionisation energies were on average 0.8 eV too low in r²SCAN and 0.4 eV off in HSE06, and up to 1.7 and 1.1 too low. No slab in those tests had a U."}, "notes": ["The slab was started in the crystal's magnetic order, and no other was tried at the face.", "The band edges are the crystal's own, and leave out the face's states in the gap.", "The moments are sizes, for each element's outermost atoms, however deep those lie. Each is within a sphere whose radius is about 0.4 of its atom's shortest bond, so a change in that bond at the face changes the value by that alone.", "The cut isn't flat, but goes round some atoms.", "With a U, the d or f electrons at a face may have several states, and no other was sought.", "The slab is bare and stoichiometric. A learned potential (PET-OMat) chose its cut and starting positions, from which r²SCAN+U relaxed it, with its middle held. A reconstruction may have been missed.", "The remaining notes are on the crystal's structure and ground state.", "In our tests on oxides of divalent Mn or Ni, the gap in r²SCAN with a U was mostly too narrow, by up to 1.8 eV.", "r²SCAN+U can choose the wrong magnetic order, or give one to a crystal that really has none."], "caution": "The crystal's structure or ground state is in some doubt; see the notes after the results.", "structure": {"cell": {"a": 6.73, "b": 7.613, "c": 16.004, "alpha": 91.96, "beta": 96.12, "gamma": 94.8}, "sites": [["Mn", "2i", 0.0429, 0.0678, 0.1047], ["Mn", "2i", 0.0675, 0.5341, 0.606], ["Mn", "2i", 0.1595, 0.6146, 0.8059], ["Mn", "2i", 0.1725, 0.145, 0.3129], ["Mn", "2i", 0.1958, 0.6888, 0.0174], ["Mn", "2i", 0.2631, 0.2395, 0.5081], ["Mn", "2i", 0.3759, 0.8518, 0.2066], ["Si", "2i", 0.1205, 0.2065, 0.7517], ["Si", "2i", 0.2201, 0.8368, 0.4704], ["Si", "2i", 0.2412, 0.2878, 0.9342], ["Si", "2i", 0.3193, 0.9186, 0.663], ["Si", "2i", 0.3234, 0.4541, 0.1899], ["Si", "2i", 0.4227, 0.5413, 0.3807], ["Si", "2i", 0.4924, 0.8201, 0.9119], ["O", "2i", 0.0332, 0.6939, 0.4807], ["O", "2i", 0.0591, 0.1687, 0.9705], ["O", "2i", 0.0692, 0.3985, 0.7234], ["O", "2i", 0.0697, 0.922, 0.2253], ["O", "2i", 0.1379, 0.3059, 0.1933], ["O", "2i", 0.155, 0.7685, 0.6899], ["O", "2i", 0.1681, 0.0188, 0.4286], ["O", "2i", 0.1773, 0.4854, 0.9287], ["O", "2i", 0.2355, 0.1141, 0.6788], ["O", "2i", 0.2497, 0.3871, 0.3947], ["O", "2i", 0.2556, 0.8453, 0.9072], ["O", "2i", 0.2769, 0.6197, 0.1342], ["O", "2i", 0.2837, 0.2207, 0.8386], ["O", "2i", 0.3414, 0.8988, 0.5626], ["O", "2i", 0.3515, 0.0165, 0.1019], ["O", "2i", 0.3547, 0.48, 0.5773], ["O", "2i", 0.3794, 0.738, 0.4178], ["O", "2i", 0.4182, 0.5567, 0.2786], ["O", "2i", 0.448, 0.2651, 0.9958], ["O", "2i", 0.4612, 0.0717, 0.2862], ["O", "2i", 0.4946, 0.6535, 0.8422]], "relaxed_in": "r²SCAN+U (U = 1.7 eV on Mn)", "starting_structure": "a measured one from the Crystallography Open Database", "slab": {"atoms": 210, "thickness_A": 20.9, "surface_cell": {"a": 6.73, "b": 17.49, "gamma": 82.3}}}, "values": {"surface_energy_J_per_m2": 0.74, "ionisation_energy_eV": 6.2, "electron_affinity_eV": 2.98, "ionisation_energy_hse06_eV": 6.86, "electron_affinity_hse06_eV": 2.64, "gap_at_face_eV": 2.88, "filled_surface_states_above_valence_top_eV": 0.35, "tensile_surface_stress_averaged_over_directions_N_per_m": 1.3, "outer_atoms_move_out_from_slab_middle_A": {"O": 0.08}, "moment_within_spheres_of_topmost_atoms_μB": {"Mn": 4.02}, "their_moment_within_spheres_in_the_crystal_μB": {"Mn": 4.26}}, "ground_state": {"method": "r²SCAN+U", "program": "dft", "energy_above_hull_meV_per_atom": 0, "magnetic_order": "ferrimagnetic", "kind_of_order_is_decided_in_this_method": false}, "notes_on_the_results": {"notes": ["The cut breaks 15.4 Mn–O (2.13 to 2.38 Å) bonds per nm², besides 1.7 Mn–O (2.86 Å) contacts, for the two new faces together.", "The remaining notes are on the crystal's structure and ground state.", "The magnetic order is undecided, since the lowest states are too close to rank with confidence."]}, "run_times": {"this_property": ["The learned potential PET-OMat, first guess at the structure, which DFT may not use (70 atoms): 27 s on 4 vCPUs (AMD EPYC).", "The learned potential PET-OMat, screening and relaxations of candidate slabs, 6 runs: from 9 s (at most 96 atoms) to 23 min (at most 200 atoms, 10 faces) on 16 vCPUs (Intel Xeon), summing to 39 min.", "r²SCAN+U relaxation in a fixed cell, 5 runs (3 k-points, spin-polarised, cell with vacuum): from 2.2 min (140 atoms, 6 steps) to 6.9 min (210 atoms, 6 steps) on 16 vCPUs, summing to 20 min.", "r²SCAN+U single point, 9 runs (spin-polarised): from 50 s (70 atoms, 24 k-points) to 7.1 min (210 atoms, 6 k-points, cell with vacuum) on 16 vCPUs, summing to 27 min.", "r²SCAN+U single point (70 atoms, 24 k-points, spin-polarised): 5 s on one H100 GPU.", "r²SCAN+U single point with band energies, 4 runs (spin-polarised): from 25 s (70 atoms, 9 k-points, bands at 1 k-point) to 19 min (210 atoms, 6 k-points, bands at 17 k-points, cell with vacuum) on 16 vCPUs (AMD EPYC), summing to 38 min.", "HSE06 single point with band energies (70 atoms, 9 k-points, bands at 1 k-point, spin-polarised): 2.3 min on 32 vCPUs (AMD EPYC).", "HSE06 single point, 2 runs (140 atoms, 2 k-points, spin-polarised, cell with vacuum): 2.7 to 3.5 h each on 32 vCPUs (Intel Xeon).", "Together these used 233 vCPU-hours and 5 s of an H100.", "These runs were for 3 cuts of its faces together."]}}